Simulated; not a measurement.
{"formula": "MoFe4Ir", "space_group": "F-43m", "property": "plasma frequency and Fermi velocity", "method": {"name": "r²SCAN", "program": "The DFT code and BoltzTraP2 26.3.1", "known_error": "In our tests on 28 metals, its plasma frequencies missed the measured ones by 13% in the median and were mostly too high, most of all in the magnets Fe and FeSn, at 1.7 and 2.6 times the measured."}, "notes": ["BoltzTraP2 interpolated the bands from 220 irreducible k-points. The sums over the Fermi surface are at 300 K, without spin–orbit coupling. The plasma frequency is Drude's, unscreened. All electrons are taken to have one mean free path λ, which isn't calculated. Correlations that make electrons heavier are left out.", "These are the figures of the magnetic order that is given, and can change much with that order.", "The remaining notes are on the crystal's structure and ground state.", "r²SCAN puts the magnetic metals Cr, Fe and Co too low in energy beside many of their compounds, so one that has been made can seem unstable, most of all where that element is among its competing phases.", "r²SCAN can give a metal moments that are too large, or that the real one lacks, and can choose the wrong order."], "values": {"plasma_frequency_eV": 3.49, "rms_fermi_velocity_1e5_m_per_s": 2.81, "resistivity_times_mean_free_path_1e-16_ohm_m2": 12.3, "spin_polarisation_of_current_percent": 6}, "structure": {"cell": {"a": 6.703}, "sites": [["Mo", "4a", 0, 0, 0], ["Fe", "16e", 0.6253, 0.6253, 0.6253], ["Ir", "4c", 0.25, 0.25, 0.25]], "relaxed_in": "r²SCAN", "starting_structure": "a calculated one from the Alexandria database"}, "ground_state": {"method": "r²SCAN", "program": "dft", "energy_above_hull_meV_per_atom": 147, "magnetic_order": "ferrimagnetic"}, "notes_on_the_results": {"notes": ["The mean plasma frequency is 2.55 eV for the majority spin and 2.39 eV for the minority spin, which add in squares. In these sums the two spins have 0.24 and 0.50 states per eV and atom, with root-mean-square velocities of 3.57 and 2.35 × 10⁵ m/s. With one relaxation time, the current's spin polarisation is 6%, in favour of the majority spin."]}, "run_times": {"this_property": ["r²SCAN single point with band energies, 2 runs (6 atoms, 11×11×11 k-mesh, spin-polarised): 22 s (bands at 45 k-points) and 29 s (bands at 104 k-points) on 4 vCPUs (AMD EPYC).", "r²SCAN single point with band energies, 3 runs (6 atoms, 11×11×11 k-mesh, spin-polarised): from 14 s (bands at 220 k-points) to 24 s (bands at 320 k-points) on 16 vCPUs (AMD EPYC), summing to 54 s.", "BoltzTraP2, band interpolation and Boltzmann transport, 3 runs (6 atoms, 10 bands): from 7 s (45 irreducible k-points) to 7 s (220 irreducible k-points) on 4 vCPUs (AMD EPYC), summing to 21 s.", "Together these used 19 vCPU-minutes."]}}